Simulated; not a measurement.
{"formula": "K2LiInAs2", "space_group": "Cmce", "property": "point defect", "of": {"defect": "K on Li's site"}, "method": {"name": "r²SCAN+rVV10 supercell at one k-point, searched from several starting structures in PBEsol, corrected for its size, and set against HSE06's band edges", "program": "VASP 6.6.1, with our DFT code for the band edges and the permittivity, and pydefect 0.10.1 for the correction"}, "notes": ["Charges from +2 to −2 were calculated, in a supercell of 48 atoms whose images lie 11.9 Å apart. There, at one mean-value k-point, away from Γ, VASP relaxed 16 defect structures with PBEsol, and then, with r²SCAN+rVV10, the best at each charge that the defect held. A relaxation stops, often at its first step in the second functional, once it is predicted to gain under 4 meV more in the first or 8 meV in the second, and that gain is counted. One that runs out of steps may have up to 50 meV left. The size correction (after Kumagai and Oba) uses a static permittivity of 9.0 to 14.0 by axis.", "The remaining notes are on the crystal's structure and ground state.", "The gap in r²SCAN+rVV10 is typically 20 to 30% too narrow, by our tests."], "caution": "Some of these results are doubtful; see the notes after them.", "values": {"host_band_gap_eV": 1.42, "stable_charges": [0], "transition_levels": [], "formation_energy_with_fermi_level_at_valence_band_top_eV": {"0": 0.85, "-1": 2.89}, "formation_energy_with_fermi_level_in_mid_gap_eV": 0.85, "growth_for_these_energies": {"favours_the_defect": "most", "chemical_potentials_from_elements_at_0_K_eV": {"K": -0.34, "Li": -1.07}, "in_equilibrium_with": ["solid K₃InAs₂ (structure by analogy)"]}, "opposite_growth": {"chemical_potentials_from_elements_at_0_K_eV": {"K": -1.24, "Li": -1.05}, "in_equilibrium_with": ["solid Li₃As from the Materials Project", "solid InAs from the Materials Project"], "adds_to_formation_energy_eV": 0.91}}, "structure": {"cell": {"a": 12.818, "b": 15.461, "c": 6.367}, "sites": [["K", "8e", 0.25, 0.1766, 0.25], ["K", "8f", 0, 0.1741, 0.7263], ["Li", "8d", 0.3805, 0, 0], ["In", "8d", 0.1319, 0, 0], ["As", "8e", 0.25, 0.3987, 0.25], ["As", "8f", 0, 0.0984, 0.2312]], "relaxed_in": "r²SCAN+rVV10", "starting_structure": "a measured one from the Crystallography Open Database"}, "ground_state": {"method": "r²SCAN+rVV10", "program": "our DFT code", "energy_above_hull_meV_per_atom": 0, "magnetic_order": "none"}, "notes_on_the_results": {"notes": ["Aligned by the mean electrostatic potential, HSE06's valence-band top lies 0.18 eV below r²SCAN+rVV10's, and its conduction-band bottom 0.08 eV above r²SCAN+rVV10's, whose gap is 1.15 eV with the supercell's settings. Unless it is said below, a deep level stays put while those edges move, so its depth changes by that edge's shift.", "The defect is neutral at every Fermi level, with no level in the gap.", "At a charge of 0, it has 4 As at 3.00 to 3.03 Å, 1 Li at 3.11 Å, 3 In at 3.28 to 3.34 Å and 2 K at 3.45 Å, where Li had 4 As at 2.75 to 2.79 Å, 1 Li at 3.06 Å, 3 In at 3.19 Å and 2 K at 3.42 Å.", "With the Fermi level at the valence-band top, the formation energy is 4.79 eV at a charge of −2. By these runs that charge is never stable, and in a larger cell the defect may not keep it.", "At a charge of −1, where it isn't stable, the last carriers may be the band's own, which only so small a cell holds near the defect. An electron that might trap itself beside it wasn't sought. Only the nearest neighbours are listed, so longer bonds may be left out."], "on_the_method": {"known_error": "This sort of defect wasn't checked systematically, but donors' levels deeper than 0.1 eV were 0.4 eV from measured ones on average, and anion vacancies' 0.6 eV; formation energies were 0.5 eV off for Schottky and Frenkel pairs, nearly all in halides, and a like calculation of neutral oxygen vacancies was 0.8 eV off."}}, "run_times": {"this_property": ["Our DFT code, r²SCAN single point (24 atoms, 16 k-points): 22 s on 4 vCPUs (AMD EPYC).", "Our DFT code, r²SCAN single point (24 atoms, 72 k-points): 12 s on 16 vCPUs (AMD EPYC).", "Our DFT code, r²SCAN single point with band energies (24 atoms, 16 k-points, bands at 31 k-points): 12 s on 16 vCPUs (AMD EPYC).", "Our DFT code, r²SCAN single point with band energies, 3 runs (24 atoms, 16 k-points): from 27 s (bands at 9 k-points) to 31 s (bands at 5 k-points) on 4 vCPUs (AMD EPYC), summing to 86 s.", "Our DFT code, HSE06 single point with band energies (24 atoms, 45 k-points, bands at 1 k-point): 5.1 min on 32 vCPUs (AMD EPYC).", "Our DFT code, r²SCAN single point with band energies (24 atoms, 45 k-points, bands at 4 k-points): 12 s on 16 vCPUs (AMD EPYC).", "Our DFT code, r²SCAN DFPT Γ-point phonons, permittivity and Born charges with their ground state (24 atoms, 45 k-points, further k-points of its own for the field's response): 2.9 min on 16 vCPUs (AMD EPYC).", "pydefect, finite-size charge corrections, 15 runs: 2 s each on 4 vCPUs (Intel Xeon), summing to 30 s.", "Its runs, timed or not, include those on the perfect crystal, and any on an element, but not those behind its hull of competing phases."]}}